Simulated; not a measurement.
{"film": "Cu", "face": "Cu(111)", "precursor": "Cu(acac)2", "co_reactants": ["CH3CH2OH"], "abbreviations": {"Hacac": "acetylacetone (enol), C5H8O2", "acac": "acetylacetonate, C5H7O2"}, "about": "A calculated cycle of thermal atomic layer deposition (ALD), in growth on one face of the film itself, so it says nothing of nucleation on another material. Its values are calculated, and use a measurement only where they say so. The precursor and the process may never have been tried, and volatility wasn't calculated. * marks an adsorbed species, (g) a gas and (s) a solid. Formulas show which atoms are joined, and no multiple bonds.", "caveat": "In rev-vdW-DF2's tests of this slab with Cl, CO and an adatom, a finer k-mesh than the energies' moved an energy of adsorption by up to 0.02 eV (1.4%), a wider cell (where the site was the same) by 0.03 eV (2.2%), and more held layers by 0.04 eV (3.0%), where the percentages are of those energies' mean size.", "series": ["Thermal ALD on Cu(111) with CH3CH2OH, in which the metal's precursor changes", "Thermal ALD on Cu(111) from Cu(acac)2, in which the co-reactant changes", "Thermal ALD from Cu(acac)2 and CH3CH2OH, in which the film or its face changes"], "conditions": "Cu(acac)2 at 10 Pa for 2 s, then CH3CH2OH at 100 Pa for 10 s, each followed by 5 s in vacuum.", "method": {"slab": "The slab was cut from the crystal at rev-vdW-DF2's lattice (a = 3.608 Å), and is 6.2 Å thick, with its lowest 50% of atoms held.", "dft": "Plane-wave PAW DFT in our DFT code. Each adsorbed fragment and each step was calculated alone on a slab about 11 to 14 Å wide. Learned potentials proposed poses and paths, and rev-vdW-DF2 gave the structures and the adsorbates' harmonic vibrations. r²SCAN+rVV10, optB88-vdW and RPBE are single points on those. optB88-vdW is close kin to rev-vdW-DF2, so their agreement shows little. RPBE has no dispersion, and can leave a molecule unbound on those structures, which acts as a false barrier to its landing, so its kinetics means little for bulky precursors.", "network": "The steps were listed by rule: the loss of each ligand, the scissions of small fragments, chosen transfers of H and of ligands, and the ways to volatile products. A step outside that list may be faster. A metal complex or silane that any of our cycles doses is taken only in the pose in which it lands, even where a step makes it on the face. Some have a form that is lower by 0.2 to about 2 eV, so such a step can be far too slow. A larger ligand breaks down only by the one or two routes that a rough search with the learned potential PET-MAD found easiest, and takes H in one order. That choice matters: for one Ru precursor, adding other cycles' carbon fragments cut the growth 7 to 600 times, and the precursor's own deposition thousands of times.", "rates": "Harmonic transition-state theory, on the adsorbates' own modes less a saddle's lowest, with those under 50 cm⁻¹ raised to that, and ideal gases with their full entropy. There's no tunnelling, and equivalent paths count once. Diffusion and a molecule's landing in its adsorbed state are assumed to have no barrier. An atom joins or leaves a solid, with no barrier, as a bare adatom. On a flat face a lone one usually lies well above the solid, so the last ligand may leave more easily at a real step or island. A metal atom can also do so with one of the face's O, as at a kink, and in a further run with one halogen. Either can give etching, which may or may not be real. Where DFT's layers of a compound film's own elements, or of Al or Zn, gather into islands, atoms also pass straight between those and the solids, which can speed etching as well as growth, though a step's values are a lone adatom's. Other atoms first have to leave theirs.", "simulation": "Our own mean-field rate equations, with 15 sites a nm² and nothing fitted to measurements, ran from the clean face for up to 100 cycles. Residues can go on building up for thousands, so even a growth that isn't marked as still changing may later fall, or stop. By-products never return, one with a metal, Si or B but no C or H leaves no faster than its vapour pressure in that functional allows (where it isn't also a reactant, and the calculated solids and 100 Pa of O2 can make it up; RPBE's is often many powers of ten above the others', and can give false etching), and the face keeps its structure. In a cycle, residues stay on top and block the face, and a solid that their chemical potentials favour is only noted. The precursor was also run by itself, on the steps that all its cycles on this face share, and once more with its metal's carbides, nitrides, oxides and phosphides free to grow and one atomic layer of the film within reach. Any carbon of its own can also become graphite, with no barrier, in a third such run, and in no other. In those three its own O, and its N except on a nitride, are crowded as its other fragments are. No other solid has a surface of its own, so the model can miss the growth of an oxide that ends a real window. The cycles ended sooner only where they repeated exactly, or were very slow to integrate. Any others are marked as still changing if their deposit varied by over 5% plus 0.005 atoms a nm² in the last 30, unless they swing. A swing's mean can depend on the time steps. Bare foreign adatoms that are under 1e-20 a site name no solid, unless the face also holds islands of them, or bare carbon chains.", "crowding": "A fragment's binding weakens as in DFT's layers of it, or of one with the same two or more atoms other than H, and steeply beyond the densest, which a small cell can make too sharp for a large ligand. Any other, and NH3, is raised by the layer's spreading pressure times its van der Waals footprint, and if it's volatile by at most its binding. Any attraction in DFT's layers is left out, unless single atoms gather into islands. A gas with a calculated vapour pressure counts as volatile above 1e-4 Pa, a sharp switch that can itself start or stop the growth. Only this cycle's own layers lend their curves, so another cycle on this face may crowd the same fragment differently. A molecule that may lie on top of the layer takes almost no room, so one that evaporates slowly can pile up past a layer. A metal complex's saddle is raised as its reactants are, and any other by the mean of its two sides. There are no hydrogen bonds between unlike species, so NH3 and H2O are hindered too much. In 5678 of our rev-vdW-DF2 calculations of a fragment or a saddle in a layer of another, made after this rule was chosen, the mean rise was 0.52 eV, and 0.80 eV by this rule, whose mean error was 0.50 eV (77% of the rises' mean size). 40% of those layers were of O, CO, Cl or F, and 75% on pure metals. A full layer can jam, since a step's products need their whole size in it, which can give a false lack of growth. Growth can be very sensitive to those sizes: making one residue 7% smaller cut one cycle's a hundredfold, and giving fragments that differ only in H their own sizes, in place of one, moved some onsets by over 200 K, in several functionals alike. The model also assumes that H crowds only H, that bare metal atoms crowd only each other, that a co-reactant's own O, N, halogen, Si, B, Al or Zn species crowd only each other (but for O beside a halide or oxide precursor), and that all the rest crowd each other. In DFT's layers those groups do crowd each other. The assumption stands in for a real layer's defects and for reactions on top of it, so the groups' amounts can add up to more than a real face holds. One further run has a single group. Where a layer was calculated in two cells, and its lone fragment binds more strongly in the wider one than in the narrower, that gain is left out, as is any smaller repulsion."}, "checks_against_measurements": ["This model missed our pass mark against published processes (70% of each outcome right, and temperatures within 50 K, better than guessing their median and 75% in order). So did an earlier version, whose cases guided its changes. It ran at its own doses, on flat faces, and is fitted to no case, but wasn't built blind to any. Growth counted, self-limited or not, at any temperature that the paper tried, unless one foreign solid stayed favoured. The figures are rev-vdW-DF2's. Its new cases are too few for a pass. Of 6 processes that grew the metal, it grew it in 3, but all of those are just old cases with one more dose. In 6 that grew an oxide or a nitride, it grew no metal, but nothing else either. For 7 precursors, its temperatures of decomposition were a mean 219 K from the published ones (42% of the absolute temperature; +162 K with its sign), or 120 K (23%; +40 K) if their carbon can become graphite, against 85 K for guessing their median. Many of the published ones are only upper bounds, and one is disputed. On the old cases, which are no test of the changes, it grew the metal in 19 of the 24 that did (RPBE in 4, and rev-vdW-DF2 in 2 if every adsorbate crowds every other), and wrongly in 3 of the 11 that didn't. It was off by 78 K (16%; +58 K) in 18 lowest reported temperatures of growth, against 47 K for guessing, and by 267 K (50%; +255 K) in 8 of decomposition, or 126 K (24%; +37 K) with graphite, against 86 K. Temperatures outside 50 to 650 °C count as those ends, and without graphite 9 of the 15 precursors didn't decompose below 650 °C. Most of the processes that grew the metal burn the ligands of Ru, Rh or Ir, and none confirms the model's growth from a chloride, or of a silicide or an aluminide.", "The model also missed our pass mark on published processes for Co, Cu, Ni, Pt, W and four nitrides, with no silicide or aluminide among them. They were listed beforehand, but the model was then changed after runs on closely related cycles, and a few weren't calculated. In rev-vdW-DF2 it grew the metal in 13 of 15 that did (7 if every adsorbate crowds every other, and 4 in RPBE), though two of those were only a Cu precursor's own decomposition. The count stayed at 13 until more of nitrogen's steps were added, which made it 14, but that came after these results had been seen, so the gain is no test. It grew the metal in just 2 of 12 more that had been set aside as poorer tests. It grew a conducting nitride in 2 of 10 that did, and only from 450 °C. Of 28 that gave an oxide, another nitride or nothing, it wrongly grew the conductor in 11 (4 with that crowding), and nothing in 14. With O₂ or O₃ as the only co-reactant, all 12 processes of Co, Cu, Ni and W really gave oxides, but it gave the metal in 7. It was off by a mean 122 K (23% of the absolute temperature; +89 K with its sign) in 11 lowest reported temperatures of growth, most of all on the nitrides, against 79 K for guessing their median. In 11 temperatures of decomposition, many only bounds and none on Cu or Ni, it was off by 264 K (51%; +264 K), or 135 K (26%; +84 K) with graphite, against 66 K. Those figures count as 650 °C the 2 that didn't grow below that, and the 7 that didn't decompose (1 with graphite).", "Against the tabulated enthalpies of 26 whole reactions of 12 precursors (halides, carbonyls and RuO₄), for each molecule of precursor, the mean absolute error was 1.57 eV (47% of the mean size) in rev-vdW-DF2, 1.59 (47%) in r²SCAN+rVV10, 1.94 (57%) in optB88-vdW and 1.76 (52%) in RPBE. Every one was too far uphill in every method, so the methods' spread doesn't show this error. VASP repeated three of them in all but RPBE, and was a further 0.05 to 0.36 eV uphill (2% to 13% of the error). In rev-vdW-DF2, 93 differences between them of over 0.3 eV (5.1 on average) were 15% off, and 95% had the right sign. So rev-vdW-DF2 missed our pass mark (0.5 eV and 15%). For 3 that burn two precursors' ligands, the mean absolute error was 5.53 eV (8.9% of the mean size) in rev-vdW-DF2, 4.46 (7.1%) in r²SCAN+rVV10, 5.67 (9.1%) in optB88-vdW and 4.88 (7.8%) in RPBE. So rev-vdW-DF2 missed our pass mark (the same).", "Against 15 barriers of small molecules on Ru, Rh, Ir and NiAl, derived from measurements (three are those of functionals that match molecular beams, one of them RPBE), the mean absolute error was 0.41 eV (46% of the mean size) in rev-vdW-DF2, 0.50 (55%) in r²SCAN+rVV10, 0.35 (39%) in optB88-vdW and 0.16 (18%) in RPBE. On average rev-vdW-DF2 put the 7 from the gas 0.56 eV (77%) too low, the 5 splittings on the surface 0.29 eV (31%) too low and the 3 recombinations 0.28 eV (22%) too high. In rev-vdW-DF2, 29 differences between them of over 0.2 eV (0.87 on average) were 58% off, and 86% had the right sign. So rev-vdW-DF2 missed our pass mark (0.2 eV and 25%, with differences under 50% off and 85% right in sign). RPBE met it. Trends between faces are barely tested. No measured case had a halogen, a precursor or a large ligand, or was on Mo or a silicide.", "Against 9 binding energies of H, O and small molecules on Ru, Rh and Ir, derived from measurements, the mean absolute error was 0.33 eV (29% of the mean size) in rev-vdW-DF2, 0.49 (43%) in r²SCAN+rVV10, 0.33 (29%) in optB88-vdW and 0.29 (25%) in RPBE. In rev-vdW-DF2, all of them were too strong. RPBE's error is mostly that of NH₃ and two alkanes, which it binds too weakly or not at all. In rev-vdW-DF2, 7 differences between them of over 0.2 eV (0.61 on average) were 25% off, and 100% had the right sign. So rev-vdW-DF2 missed our pass mark (0.2 eV and 25%, with differences under 50% off and 85% right in sign). Trends between faces are barely tested. No measured case had a halogen, a precursor or a large ligand, or was on Mo or a compound."], "this_network": {"fragments": 63, "steps": {"with a saddle": 97, "with an estimated top": 1}, "layers": 11}, "how_steps_are_given": "Each functional's list is the reaction energy and the barrier (electronic, in eV), and log10 of the rate constant per second at 200, 300 and 400 °C. All are for the bare face, and count from reactants that lie apart, so crowding changes them. A rate is the constant times each reactant's coverage, and a landing's is for one site at its dose's pressure. The bonds and the prefactor are rev-vdW-DF2's, and the prefactor goes with the electronic barrier at 300 °C. The lists of fastest steps rank only scissions, chosen transfers and desorption, and not additions or most other reverse steps, which may be faster.", "cycle": {"simulation": "rev-vdW-DF2's at 100 °C", "outcome": "self-limited growth", "its last cycle's balance for each Cu atom, to two figures, without traces but with side reactions, which an endless supply of gas can make huge": "Cu(acac)2(g) + 1.9 CH3CH2OH(g) → Cu(s) + 2 Hacac(g) + 1.9 CH3CHO(g) + 0.9 H2(g)", "route": "One closed route along that cycle's net flows, for one unit of Cu. Others run beside it, so its net reaction needn't be the balance.", "net": {"reaction": "Cu(acac)2(g) + CH3CH2OH(g) → Cu(s) + 2 Hacac(g) + CH3CHO(g)", "electronic energy, and free energy at 200, 300 and 400 °C with each gas at 1 bar, in eV": {"rev-vdW-DF2": [-0.39, -1.34, -1.5, -1.67], "r²SCAN+rVV10": [0.0, -0.96, -1.12, -1.28], "optB88-vdW": [-0.23, -1.18, -1.34, -1.51], "RPBE": [-0.41, -1.36, -1.53, -1.69]}, "agreement": "The functionals agree on the sign at 300 °C, where they differ by up to 0.41 eV, or 30% of its mean size.", "by_other_methods": {"about": "Enthalpy at 298 K, partly from measurement. The gases and the solid's free atoms are in each method, in Gaussians, with rev-vdW-DF2's vibrations. The atoms condense by their elements' measured enthalpies of sublimation (CRC Handbook, 2000), and a compound forms from its elements in rev-vdW-DF2. It has no spin–orbit coupling, whose lowering of a heavy atom would put deposition further downhill. No rate or simulation uses it. Against the tabulated enthalpies of 12 reductions of gaseous halides and oxides by H₂, the mean absolute error was 0.46 eV (20% of the mean size) in ωB97M-V, 0.55 (23%) in ωB97M(2) and 0.35 (15%) in CCSD(T). So ωB97M-V missed our pass mark (0.5 eV and 15%). On the 26 reactions by which the slabs' methods were checked, the mean absolute error was 0.72 eV (21% of the mean size) in ωB97M-V, 0.85 (25%) in ωB97M(2) and 0.32 (9.4%) in CCSD(T). On the 3 that burn ligands, the mean absolute error was 1.68 eV (2.7% of the mean size) in ωB97M-V, 1.68 (2.7%) in ωB97M(2) and 0.32 (2.1%) in CCSD(T) (on the 1 that gave a value). No scored case had Rh or Ir.", "enthalpy_at_25_°C_eV": {"ωB97M-V": -0.11, "ωB97M(2)": -0.21}}}, "doses": [{"dose": "Cu(acac)2", "sum": "Cu(acac)2(g) → Cu(s) + Hacac(g) + CH3C(O)CHC(CH2)O*", "steps": [{"step": "Cu(acac)2(g) → Cu(acac)2*", "rev-vdW-DF2": [-1.55, 0.0, 3.7, 3.7, 3.6], "r²SCAN+rVV10": [-2.0, 0.0, 3.7, 3.7, 3.6], "optB88-vdW": [-1.8, 0.0, 3.7, 3.7, 3.6], "RPBE": [0.94, 0.94, -11.4, -9.6, -8.2]}, {"step": "Cu(acac)2* → Cu(acac)* + acac*", "rev-vdW-DF2": [-0.04, 0.1, 11.4, 11.6, 11.7], "r²SCAN+rVV10": [-0.05, 0.1, 11.4, 11.6, 11.8], "optB88-vdW": [0.02, 0.11, 11.3, 11.5, 11.7], "RPBE": [-0.54, 0.0, 13.0, 13.1, 13.1], "bonds_at_the_saddle": "Cu–O 2.41 Å", "log10_prefactor": 12.5}, {"step": "Cu(acac)* → Cu* + acac*", "rev-vdW-DF2": [0.57, 0.67, 5.7, 7.0, 7.8], "r²SCAN+rVV10": [0.52, 0.65, 5.9, 7.1, 7.9], "optB88-vdW": [0.53, 0.62, 6.3, 7.4, 8.2], "RPBE": [0.96, 1.08, 1.3, 3.3, 4.7], "bonds_at_the_saddle": "Cu–O 2.54 Å", "log10_prefactor": 12.8}, {"step": "acac* → CH3C(O)CHC(CH2)O* + H*", "rev-vdW-DF2": [0.44, 1.16, 1.4, 3.2, 4.5], "r²SCAN+rVV10": [0.18, 1.05, 2.5, 4.1, 5.3], "optB88-vdW": [0.57, 1.29, -0.1, 2.0, 3.5], "RPBE": [0.95, 1.57, -3.0, -0.4, 1.4], "bonds_at_the_saddle": "C–H 1.68 Å", "log10_prefactor": 13.4}, {"step": "acac* + H* → Hacac*", "rev-vdW-DF2": [-0.1, 0.94, 4.2, 5.8, 7.0], "r²SCAN+rVV10": [0.28, 1.18, 1.6, 3.7, 5.2], "optB88-vdW": [-0.1, 0.99, 3.6, 5.4, 6.6], "RPBE": [-0.41, 1.01, 3.3, 5.1, 6.4], "bonds_at_the_saddle": "O–H 1.42 Å", "log10_prefactor": 14.1}, {"step": "Hacac* → Hacac(g)", "rev-vdW-DF2": [0.58, 0.58, 10.8, 11.7, 12.3], "r²SCAN+rVV10": [0.81, 0.81, 8.3, 9.7, 10.6], "optB88-vdW": [0.73, 0.73, 9.2, 10.4, 11.2], "RPBE": [-0.42, 0.0, 13.0, 13.1, 13.1], "log10_prefactor": 16.8}, {"step": "Cu* → Cu(s)", "reaction_energy_eV": {"rev-vdW-DF2": -0.81, "r²SCAN+rVV10": -0.97, "optB88-vdW": -0.76, "RPBE": -0.7}}]}, {"dose": "CH3CH2OH", "sum": "CH3C(O)CHC(CH2)O* + CH3CH2OH(g) → Hacac(g) + CH3CHO(g)", "steps": [{"step": "CH3CH2OH(g) → CH3CH2OH*", "rev-vdW-DF2": [-0.48, 0.0, 5.1, 5.0, 5.0], "r²SCAN+rVV10": [-0.66, 0.0, 5.1, 5.0, 5.0], "optB88-vdW": [-0.55, 0.0, 5.1, 5.0, 5.0], "RPBE": [0.17, 0.17, -0.2, 0.3, 0.7]}, {"step": "Hacac* → Hacac(g)", "values": "as above"}, {"step": "acac* + CH3CH2OH* → Hacac* + CH3CH2O*", "rev-vdW-DF2": [-0.19, 0.06, 11.7, 11.7, 11.6], "r²SCAN+rVV10": [-0.07, 0.17, 10.6, 10.7, 10.8], "optB88-vdW": [-0.17, 0.05, 11.7, 11.7, 11.6], "RPBE": [-0.22, 0.16, 10.7, 10.8, 10.9], "bonds_at_the_saddle": "O–H 1.38 Å, O–H 1.10 Å", "log10_prefactor": 12.2}, {"step": "CH3CH2O* → CH3CHO* + H*", "rev-vdW-DF2": [0.69, 1.17, 2.8, 4.7, 6.1], "r²SCAN+rVV10": [0.79, 1.22, 2.3, 4.3, 5.7], "optB88-vdW": [0.74, 1.22, 2.3, 4.3, 5.7], "RPBE": [0.38, 1.18, 2.8, 4.7, 6.1], "bonds_at_the_saddle": "C–H 1.73 Å", "log10_prefactor": 15.1}, {"step": "CH3C(O)CHC(CH2)O* + H* → acac*", "rev-vdW-DF2": [-0.44, 0.72, 6.0, 7.3, 8.3], "r²SCAN+rVV10": [-0.18, 0.87, 4.3, 6.0, 7.1], "optB88-vdW": [-0.57, 0.72, 6.0, 7.3, 8.2], "RPBE": [-0.95, 0.62, 7.1, 8.2, 9.0], "bonds_at_the_saddle": "C–H 1.68 Å", "log10_prefactor": 13.6}, {"step": "CH3CHO* → CH3CHO(g)", "rev-vdW-DF2": [0.36, 0.36, 12.5, 13.0, 13.1], "r²SCAN+rVV10": [0.53, 0.53, 10.7, 11.5, 12.0], "optB88-vdW": [0.41, 0.41, 12.0, 12.5, 12.9], "RPBE": [-0.14, 0.0, 13.0, 13.1, 13.1], "log10_prefactor": 16.1}]}]}, "competing_reactions": {"fastest_steps_of_each_reactant_and_ligand": {"Cu(acac)2*": [{"step": "Cu(acac)2* → Cu(acac)* + acac*", "values": "as above"}, {"step": "Cu(acac)2* + H* → Cu(acac)* + Hacac*", "note": "Its top is the highest of several saddles.", "rev-vdW-DF2": [-0.14, 0.66, 5.8, 7.0, 7.9], "r²SCAN+rVV10": [0.23, 0.85, 3.8, 5.3, 6.4], "optB88-vdW": [-0.08, 0.69, 5.5, 6.7, 7.6], "RPBE": [-0.96, 0.73, 5.1, 6.4, 7.4], "bonds_at_the_saddle": "Cu–O 2.03 Å, O–H 1.48 Å", "log10_prefactor": 12.8}, {"step": "Cu(acac)2* → Cu(acac)2(g)", "rev-vdW-DF2": [1.55, 1.55, 1.6, 4.4, 6.4], "r²SCAN+rVV10": [2.0, 2.0, -3.2, 0.4, 2.9], "optB88-vdW": [1.8, 1.8, -1.0, 2.2, 4.5], "RPBE": [-0.94, 0.0, 13.0, 13.1, 13.1], "log10_prefactor": 18.0}], "CH3CH2OH*": [{"step": "CH3CH2OH* → CH3CH2OH(g)", "rev-vdW-DF2": [0.48, 0.48, 11.3, 12.0, 12.5], "r²SCAN+rVV10": [0.66, 0.66, 9.4, 10.5, 11.2], "optB88-vdW": [0.55, 0.55, 10.6, 11.4, 12.0], "RPBE": [-0.17, 0.0, 13.0, 13.1, 13.1], "log10_prefactor": 16.3}, {"step": "acac* + CH3CH2OH* → Hacac* + CH3CH2O*", "values": "as above"}, {"step": "CH3CH2OH* → CH3CH2O* + H*", "rev-vdW-DF2": [-0.09, 1.12, 2.8, 4.6, 5.8], "r²SCAN+rVV10": [-0.35, 1.07, 3.4, 5.0, 6.2], "optB88-vdW": [-0.07, 1.16, 2.3, 4.2, 5.5], "RPBE": [0.19, 1.31, 0.8, 2.9, 4.4], "bonds_at_the_saddle": "O–H 1.41 Å", "log10_prefactor": 14.4}], "acac*": [{"step": "acac* + CH3CH2OH* → Hacac* + CH3CH2O*", "values": "as above"}, {"step": "acac* → CH3C(O)CHC(CH2)O* + H*", "values": "as above"}, {"step": "acac* → CH3C(CH)O* + CH3CO*", "rev-vdW-DF2": [1.1, 1.28, -0.8, 1.4, 3.1], "r²SCAN+rVV10": [1.03, 1.26, -0.6, 1.6, 3.2], "optB88-vdW": [1.2, 1.38, -1.9, 0.6, 2.3], "RPBE": [1.09, 1.5, -3.2, -0.5, 1.4], "bonds_at_the_saddle": "C–C 2.19 Å", "log10_prefactor": 12.7}]}, "the_precursor_alone": {"about": "One dose and purge of the precursor on the clean face at 400 °C, in rev-vdW-DF2's simulation.", "gases_given_off_less_taken_up_per_nm2": {"CH2CO(g)": 6.4, "Cu(acac)2(g)": -5.8, "Hacac(g)": 5.2, "H2O(g)": 2.4, "CH3CCH(g)": 2.2, "H2(g)": 0.94, "CO(g)": 0.016}, "left_on_each_nm2": {"CH3C(C)O*": 2.9, "CH2CC*": 1.2, "O*": 1.1, "CH3CC*": 0.085, "CH3C(CH)O*": 0.054}, "one_of_its_routes": "Cu(acac)2(g) → Cu(s) + 4/3 Hacac(g) + 2/3 CH3C(C)O* + 2/3 CH2CO(g)", "steps": [{"step": "Cu(acac)2(g) → Cu(acac)2*", "values": "as above"}, {"step": "Cu(acac)2* → Cu(acac)* + acac*", "values": "as above"}, {"step": "Cu(acac)* → Cu* + acac*", "values": "as above"}, {"step": "acac* → CH3C(O)CHC(CH2)O* + H*", "times": "2/3", "values": "as above"}, {"step": "CH3C(O)CHC(CH2)O* → CH3C(CH)O* + CH2CO*", "times": "2/3", "rev-vdW-DF2": [1.32, 1.32, 0.9, 3.3, 5.0], "r²SCAN+rVV10": [1.51, 1.53, -1.4, 1.4, 3.3], "optB88-vdW": [1.31, 1.31, 1.2, 3.5, 5.2], "RPBE": [0.72, 0.98, 4.5, 6.2, 7.5], "bonds_at_the_saddle": "C–C 2.54 Å", "log10_prefactor": 14.9}, {"step": "CH3C(CH)O* → CH3C(C)O* + H*", "times": "2/3", "rev-vdW-DF2": [0.83, 1.45, -0.7, 1.8, 3.5], "r²SCAN+rVV10": [0.8, 1.48, -1.0, 1.5, 3.3], "optB88-vdW": [0.87, 1.5, -1.2, 1.3, 3.1], "RPBE": [0.86, 1.53, -1.5, 1.1, 2.9], "bonds_at_the_saddle": "C–H 1.86 Å", "log10_prefactor": 14.5}, {"step": "acac* + H* → Hacac*", "times": "4/3", "values": "as above"}, {"step": "Hacac* → Hacac(g)", "times": "4/3", "values": "as above"}, {"step": "CH2CO* → CH2CO(g)", "times": "2/3", "rev-vdW-DF2": [0.39, 0.39, 12.1, 12.6, 13.0], "r²SCAN+rVV10": [0.55, 0.55, 10.4, 11.2, 11.8], "optB88-vdW": [0.42, 0.42, 11.7, 12.3, 12.7], "RPBE": [-0.16, 0.0, 13.0, 13.1, 13.1], "log10_prefactor": 16.0}, {"step": "Cu* → Cu(s)", "values": "as above"}]}, "by_thermodynamics": {"about": "Each reactant's most favourable overall reaction by itself or with the film, whatever its rate, among the calculated solids and this network's gases, by rev-vdW-DF2's free energy at 300 °C.", "Cu(acac)2": {"reaction": "Cu(acac)2(g) → Cu(s) + 9/2 C(s) + 2 CO2(g) + 7/2 CH4(g)", "electronic energy, and free energy at 200, 300 and 400 °C with each gas at 1 bar, in eV": {"rev-vdW-DF2": [-3.47, -6.43, -6.98, -7.52], "r²SCAN+rVV10": [-3.21, -6.17, -6.73, -7.27], "optB88-vdW": [-3.44, -6.4, -6.96, -7.5], "RPBE": [-3.61, -6.57, -7.13, -7.67]}, "agreement": "The functionals agree on the sign at 300 °C, where they differ by up to 0.40 eV, or 6% of its mean size."}, "CH3CH2OH": {"reaction": "CH3CH2OH(g) → 1/2 CO2(g) + 3/2 CH4(g)", "electronic energy, and free energy at 200, 300 and 400 °C with each gas at 1 bar, in eV": {"rev-vdW-DF2": [-0.68, -1.36, -1.48, -1.6], "r²SCAN+rVV10": [-0.68, -1.36, -1.48, -1.6], "optB88-vdW": [-0.71, -1.4, -1.52, -1.63], "RPBE": [-0.92, -1.61, -1.72, -1.84]}, "agreement": "The functionals agree on the sign at 300 °C, where they differ by up to 0.24 eV, or 15% of its mean size."}}, "decomposition_in_the_gas": {"method": "Single points in Gaussian bases in our DFT code, on PBE0-D3(BJ) structures, for the single steps that a search with the learned potential OrbMol-v2 found likeliest. Saddles have transition-state theory's rates, and bonds that break without one a ceiling, from rejoining at every collision. The rates are for 10 Pa of the vapour in 100 Pa of N2, and are forward ones alone, so less is lost where the products rejoin. Surfaces, chains and routes of several steps aren't counted, and can be far faster. Against 5 measured rates of silanes' and aluminium alkyls' eliminations at high pressure, the rates were off by a mean factor of 18.1 in ωB97M-V, 19.8 in PBE0-D3(BJ) and 86.0 in r²SCAN-D4. As free-energy barriers, in ωB97M-V, 8 differences between them of over 0.2 eV (0.68 on average) were 29% off, and 100% had the right sign. So ωB97M-V missed our pass mark (tenfold, with differences under 50% off and 85% right in sign). No transition metal's rate was checked, nor the slowing at low pressure. These rates aren't in the simulation.", "Cu(acac)2": {"fastest_at_400_°C": "Cu(acac)2 → Cu(acac) + acac", "log10 of a ceiling on the calculated channels' forward rate per second at 200, 300 and 400 °C": {"ωB97M-V": [-11.2, -6.0, -2.1], "PBE0-D3(BJ)": [-11.6, -6.8, -3.0], "r²SCAN-D4": [-8.2, -4.2, -1.4], "ωB97M(2)": [-9.2, -4.1, -0.4]}}, "CH3CH2OH": {"fastest_at_400_°C": "CH3CH2OH → C2H4 + H2O", "log10 of the calculated channels' forward rate per second at 200, 300 and 400 °C": {"ωB97M-V": [-16.4, -11.2, -7.5], "PBE0-D3(BJ)": [-16.1, -10.9, -7.2], "r²SCAN-D4": [-14.7, -9.7, -6.2], "ωB97M(2)": [-16.9, -11.6, -7.8], "CCSD(T)": [-17.1, -11.8, -7.9]}}}}, "simulated_growth": {"about": "Simulated every 25 °C. Growth is the metal's atoms a nm² in the last cycle, and counts from 0.15. It's unlimited, as in chemical vapour deposition, if it's over 30 or if a dose of the precursor by itself still deposits over a quarter as much after 200 to 1,900 s of it, on the shared steps, which lack any traps or routes that this cycle's add. That deposit may then still be changing, by tenfold or more. What one reactant deposits otherwise is named at about that share, and etching is a net loss of the metal. Such rates assume an endless supply of gas. Self-limited growth needn't be saturated, since the cycle may clear the residues that stop a reactant by itself. A window is where growth is self-limited, the metal's share of the deposit is within 9 at.% of the film's, the precursor doesn't go on depositing with its residues, and no foreign solid is named. One is named only if it's favoured at the end of every dose (in unlimited growth, of the precursor's), among the elements and the incomplete set of compounds, nearly all binary, that were calculated. The face also has to hold over one atom a nm² of each of its foreign elements, even if only in whole ligands, so a solid may be favoured within a window too. Of several, the one that gains most for each of its atoms is named, though another may be more stable. Where the cycles swing, and no solid passes that test in all of them, one that passes it in over half of them is named. Wherever growth passed those tests as self-limited, up to five cycles were also run with the precursor's dose 100 times as long, and likewise with that of any co-reactant with Al or Zn. The precursor's part of a deposit is its metal, and that co-reactant's is all the rest. Unless that part was then under 4.5 atoms a nm², or under 7.5 times the usual growth, whole runs followed with the dose 10 and 100 times as long, and one that swings gives its mean. A rise from one length to the next is steep if each usual dose's length adds over 0.15 atoms a nm², and over a quarter of the usual growth. Growth doesn't count as self-limited where that part passes 45 atoms a nm² (80 for the precursor on a metal, with a co-reactant of Si or B, or with one of Al or Zn where the precursor alone deposits under 0.15) with or after a steep rise, even if it then levels off. Where the hundredfold dose gave under 45, but over 13.5 and over 22.5 times the usual growth, a dose 1,000 times as long was run too, which counts only if its own rise is steep. All those runs start from the clean face, which a longer dose can poison sooner, so a rise can be missed. The amounts are given up to 400 °C, and not for the further runs. All four functionals put every checked deposition from a halide, a carbonyl or RuO4 too far uphill, by about half of its enthalpy's mean size, so a lack of growth, or etching, may be false even where they agree.", "doubt": "At 475 to 525 °C in rev-vdW-DF2; 525 °C in optB88-vdW the deposit rises in step with the precursor's dose, though the precursor alone deposits almost nothing. That run has only the shared steps, and may crowd the precursor's own O, N or Si differently, so either result may be false. As the precursor lands, a ligand already lets go of much of its hold on the metal, so its binding includes that, and its first barriers aren't those of the whole molecule. Whether a search finds such a form is partly chance, and can make similar precursors' binding differ by over 2 eV. The precursor's carbon has no sink in the model's main runs, so any that stays shuts the face, and limits the growth by assumption. A lack of deposition by the precursor alone, or a window's upper end, is therefore no sign that it's stable. In the other limit, if its carbon can also become graphite with no barrier, which may be too easy, the precursor alone first goes on depositing at 450 °C in rev-vdW-DF2. Only bare C atoms and chains become graphite, so any other fragments can jam the face, and delay that by over 100 K. ", "rev-vdW-DF2": {"outcomes": {"50 to 125 °C": "self-limited growth", "150 °C": "no growth of Cu", "175 to 350 °C": "no growth of Cu, with solid C favoured", "375 to 425 °C": "self-limited growth, with solid C favoured", "450 to 525 °C": "growth, with solid C favoured; the deposit rises steeply with a longer dose of Cu(acac)2, to several layers", "550 to 650 °C": "unlimited growth, with solid C favoured"}, "°C": [100, 150, 200, 250, 300, 350, 400], "Cu in a cycle": [1.5, 0.016, 0, 0.0074, 0, 0, 0.21], "Cu from the precursor alone, with no sink for its carbon": [0, 0.023, 0, 0, 0, 0.013, 0], "Cu from the precursor alone, if its residues can form solids, and its carbon graphite, with no barrier": [0, 0.023, 0, 0, 0, 0.013, 0], "still_changing_in_the_last_cycle": "125 to 150, 275 and 375 to 400 °C", "earlier_cycles_that_did_grow_where_the_last_doesn't,_if_ten_or_more": {"150 °C": 55}, "C left in broken ligands by its first dose": [0.7, 4.1, 11, 17, 17, 14, 13]}, "r²SCAN+rVV10": {"outcomes": {"50 to 150 °C": "self-limited growth", "175 °C": "self-limited growth, with solid C favoured", "200 to 250 °C": "no growth of Cu, with solid C favoured", "275 to 300 °C": "self-limited growth, with solid C favoured", "325 to 350 °C": "self-limited growth", "375 to 400 °C": "no growth of Cu, with solid C favoured", "425 to 625 °C": "self-limited growth", "650 °C": "self-limited growth, with solid C favoured"}, "°C": [100, 150, 200, 250, 300, 350, 400], "Cu in a cycle": [1.6, 1.6, 0.071, 0.12, 1.4, 3.9, 0.027], "Cu from the precursor alone, with no sink for its carbon": [0, 0, 0.015, 0, 0, 0, 0.0055], "Cu from the precursor alone, if its residues can form solids, and its carbon graphite, with no barrier": [0, 0, 0.015, 0, 0, 0, 0.0079], "still_changing_in_the_last_cycle": "175 to 200 °C", "earlier_cycles_that_did_grow_where_the_last_doesn't,_if_ten_or_more": {"200 °C": 60, "225 °C": 10}, "where_the_layer_swings_from_cycle_to_cycle_so_that_the_last_ones'_mean_is_given": "425 °C", "C left in broken ligands by its first dose": [6.8, 13, 16, 13, 17, 17, 16]}, "optB88-vdW": {"outcomes": {"50 to 150 °C": "self-limited growth", "175 °C": "no growth of Cu", "200 to 350 °C": "no growth of Cu, with solid C favoured", "375 to 450 °C": "self-limited growth, with solid C favoured", "475 to 500 °C": "self-limited growth", "525 °C": "growth; the deposit rises steeply with a longer dose of Cu(acac)2, to several layers", "550 to 650 °C": "unlimited growth, with solid C favoured"}, "°C": [100, 150, 200, 250, 300, 350, 400], "Cu in a cycle": [1.6, 0.77, 0, 0, 0, 0.0086, 2.3], "Cu from the precursor alone, with no sink for its carbon": [0, 0.022, 0, 0, 0, 0.019, 0.014], "Cu from the precursor alone, if its residues can form solids, and its carbon graphite, with no barrier": [0, 0.022, 0, 0, 0, 0.022, 0.019], "still_changing_in_the_last_cycle": "150 to 175, 275 to 300 and 425 °C", "earlier_cycles_that_did_grow_where_the_last_doesn't,_if_ten_or_more": {"175 °C": 36}, "C left in broken ligands by its first dose": [0.034, 0.45, 4.9, 16, 17, 15, 12]}, "RPBE": {"outcomes": {"50 to 650 °C": "no growth of Cu"}, "°C": [100, 150, 200, 250, 300, 350, 400], "Cu in a cycle": [0, 0, 0, 0, 0, 0, 0], "Cu from the precursor alone, with no sink for its carbon": [0, 0, 0, 0, 0, 0, 0], "Cu from the precursor alone, if its residues can form solids, and its carbon graphite, with no barrier": [0, 0, 0, 0, 0, 0, 0], "C left in broken ligands by its first dose": [0, 0, 0, 0, 0, 0, 0], "at_400_°C_where_the_cycles_give_no_growth": {"left_on_each_nm2": {}, "most_limiting_step": "Cu(acac)2* → Cu(acac)* + acac*, in the dose and purge of Cu(acac)2. Its barrier on the bare face is 0.00 eV. Made ten times faster both ways, it raises the growth a few cycles later from 8.5e-08 to 1.4e-07, the most of 27 tried that pile up no residue. Over the last 20 of 200 more cycles the mean growth is 1.4e-07 with that haste, and 8.5e-08 without."}}, "rev-vdW-DF2, if every adsorbate crowds every other": {"50 to 125 °C": "self-limited growth", "150 °C": "no growth of Cu", "175 to 375 °C": "no growth of Cu, with solid C favoured", "400 to 450 °C": "self-limited growth, with solid C favoured", "475 to 525 °C": "self-limited growth", "550 °C": "growth; the deposit rises steeply with a longer dose of Cu(acac)2, to several layers", "575 to 650 °C": "unlimited growth, with solid C favoured"}}, "one_simulated_cycle": {"about": "Cycle 100 of rev-vdW-DF2's simulation at 100 °C, on each nm². Only the largest amounts are given.", "doses": [{"dose": "Cu(acac)2", "gases_given_off_less_taken_up": {"Cu(acac)2(g)": -1.5, "Hacac(g)": 0.15}, "left_after_its_purge": {"acac*": 2.6, "CH3C(O)CHC(CH2)O*": 0.14}}, {"dose": "CH3CH2OH", "gases_given_off_less_taken_up": {"CH3CH2OH(g)": -2.8, "CH3CHO(g)": 2.8, "Hacac(g)": 2.8, "H2(g)": 1.3}, "left_after_its_purge": {}}]}, "simulated_window_up_to_400_°C": {"rev-vdW-DF2": "50 to 125 °C", "r²SCAN+rVV10": "50 to 150 and 325 to 350 °C", "optB88-vdW": "50 to 150 °C", "RPBE": "none", "agreement": "The functionals disagree on whether there is one.", "rev-vdW-DF2, if every adsorbate crowds every other": "50 to 125 °C", "what the precursor's own deposition leaves of each window if its carbon can also become graphite with no barrier": {"rev-vdW-DF2": "50 to 125 °C", "r²SCAN+rVV10": "50 to 150 and 325 to 350 °C", "optB88-vdW": "50 to 150 °C"}, "self-limited growth, without the window's other conditions": {"rev-vdW-DF2": "50 to 125 and 375 to 400 °C", "r²SCAN+rVV10": "50 to 175 and 275 to 350 °C", "optB88-vdW": "50 to 150 and 375 to 400 °C", "RPBE": "none"}}}